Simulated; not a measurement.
{"reaction": "GeMe3(OiPr) → GeMe2(OiPr) + Me", "what": "Loss of Me from isopropoxytrimethylgermane as a radical, in the gas", "ligands": {"Me": "methyl", "OiPr": "isopropoxo"}, "about": "Each species is calculated as one uncharged molecule in vacuum, in its lowest form found, whatever its form in a real solid, liquid or vapour. Molecules are chosen to fill series, and some have never been made.", "series": ["Loss of Me from MMe3(OiPr) as a radical, in the gas", "Loss of X from Ge(OiPr)X3 as a radical, in the gas", "Loss of Me from GeMe3Z as a radical, in the gas"], "method": {"program": "The DFT code, in Gaussian basis sets, with all electrons and scalar relativity (X2C).", "structures": "Shapes, conformers and spins were searched with the learned potential OrbMol-v2. The lowest few of each spin were then relaxed in PBE0-D3(BJ), which also gave the harmonic vibrations. That used x2c-TZVPPall on C and H, and the energies' basis on other atoms.", "energies": "Single points on those structures, each with a search for lower electronic states, in x2c-TZVPPall (quadruple zeta from K on) with added diffuse functions, and with no counterpoise correction. Open shells are unrestricted, and so is a singlet where that lowers it. Each species has the spin that is lowest in ωB97M-V, which is the main method. ωB97M(2) is a double hybrid.", "CCSD(T)": "On restricted Hartree–Fock orbitals, in x2c-TZVPPall, plus MP2's change on going to x2c-QZVPPall with added diffuse functions. Hf to Hg instead have cc-pwCVTZ-PP and cc-pwCVQZ-PP, with core potentials. The valence is correlated, with any shells just under it, and the rest is frozen. It isn't extrapolated to a complete basis.", "thermal_terms": "An ideal gas at 1 bar, of rigid rotors with PBE0-D3(BJ)'s unscaled harmonic vibrations. The entropy of modes under about 100 cm⁻¹ is damped by Grimme's formula. Only one conformer counts, so entropies and free energies of floppy molecules are rough. All the methods share these terms, and the spin–orbit shift.", "charges_and_bond_orders": "Intrinsic charges and spin populations come from the DFT code's own form of intrinsic atomic orbitals, and bond orders are Wiberg–Mayer indices in similar orbitals.", "spin_orbit_coupling": "Only degenerate radicals' first-order lowering is counted, from their PBE0 orbitals, or for a free atom from the DFT code's built-in PBE atom."}, "check_against_measurements": "On 36 measured main-group bond enthalpies (nearly all to H, halogens or alkyls, and none of them to Ga or In), ωB97M-V is off by a mean of 10 kJ/mol (3.1%), and passes the marks that were set beforehand. Its changes between like molecules are 18% off, and 40 of the 40 clear ones have the right sign. The other methods' mean errors are PBE0-D3(BJ) 4.7% on 39, r²SCAN-D4 5.4% on 39, ωB97M(2) 3.3%, CCSD(T) 3.3% on 38. Cases that the two ωB97M functionals were probably fitted to don't count for those.", "check_of_the_search": "Of 139 random reactions that were searched again, with 2.5 times the effort and other random starts, 0 of 263 species and 2 of 32 saddles came out over 4 kJ/mol lower. The largest fall in a barrier was 41 kJ/mol (13%). The reaction enthalpies moved by a mean of 0.1 kJ/mol (0.04%). That leaves out 1 whose repeat hadn't ended.", "products_less_reactants": {"enthalpy_at_298_K_kJ_per_mol": {"ωB97M-V": 333.7, "PBE0-D3(BJ)": 324.2, "r²SCAN-D4": 305.4, "ωB97M(2)": 340.2, "CCSD(T)": 337.8}, "agreement": "The 5 values agree on its sign. They span 35 kJ/mol, or 10% of ωB97M-V's.", "its_parts_kJ_per_mol": {"ωB97M-V electronic energy": 348.9, "spin–orbit shift": 0.0, "PBE0-D3(BJ) zero-point energy": -19.9, "heating to 298 K": 4.7}, "PBE0-D3(BJ)_entropy_at_298_K_J_per_mol_K": 165, "ωB97M-V_Gibbs_energy_at_1_bar_kJ_per_mol": {"298 K": 285, "500 K": 251, "700 K": 217}, "D3(BJ)_dispersion's_part_of_PBE0's_value_kJ_per_mol": 8.9}, "the_broken_bond_in_PBE0-D3(BJ)": {"ligand": "Me", "distances_Å": {"Ge–C": 1.947}, "bond_order": 0.88, "relaxed_force_constant_N_per_m": 257, "ligand's_intrinsic_charge_e": -0.26, "ligand's_Bader_charge_e": -0.39, "electronic_energy_to_part_the_unrelaxed_fragments_kJ_per_mol": 374, "their_relaxation_afterwards_kJ_per_mol": {"the rest": -2, "the ligand": -33}}, "ceilings_on_the_rate": {"method": "A rough ceiling, as no path was searched: the equilibrium constant, times the rate at which the two products would rejoin if every collision of hard spheres 5 Å across did so, and at most kT/h. A barrier to rejoining, a change of spin or the need to line up makes the real rate lower, perhaps by powers of ten. It's the forward rate alone, in the high-pressure limit, so a small molecule at a reactor's pressure can be far slower, and a surface far faster. The rates aren't checked against measurements, and an error of 10 kJ/mol changes one 8-fold at 300 °C. The methods share their entropies, whose error can be tenfold too, and isn't in the spread.", "200 °C": {"log10_of_the_rate_per_s": {"ωB97M-V": -18.2, "PBE0-D3(BJ)": -17.1, "r²SCAN-D4": -15.0, "ωB97M(2)": -18.9, "CCSD(T)": -18.6}, "spread_across_methods_in_powers_of_ten": 3.8, "in_ωB97M-V": {"set_by": "the products' parting", "ΔH_kJ_per_mol": 334, "log10_of_the_prefactor_of_exp(−ΔH/RT)_per_s": 18.7}}, "300 °C": {"log10_of_the_rate_per_s": {"ωB97M-V": -11.8, "PBE0-D3(BJ)": -10.9, "r²SCAN-D4": -9.2, "ωB97M(2)": -12.3, "CCSD(T)": -12.1}, "spread_across_methods_in_powers_of_ten": 3.2, "in_ωB97M-V": {"set_by": "the products' parting", "ΔH_kJ_per_mol": 334, "log10_of_the_prefactor_of_exp(−ΔH/RT)_per_s": 18.6}}, "400 °C": {"log10_of_the_rate_per_s": {"ωB97M-V": -7.3, "PBE0-D3(BJ)": -6.5, "r²SCAN-D4": -5.1, "ωB97M(2)": -7.8, "CCSD(T)": -7.6}, "spread_across_methods_in_powers_of_ten": 2.7, "in_ωB97M-V": {"set_by": "the products' parting", "ΔH_kJ_per_mol": 333, "log10_of_the_prefactor_of_exp(−ΔH/RT)_per_s": 18.6}}}, "species": [{"species": "GeMe3(OiPr)", "name": "isopropoxytrimethylgermane", "formula": "C6H16GeO", "spin": "singlet", "starts_relaxed": {"by the learned potential": 32, "by DFT, until clearly higher": 2}, "in_PBE0-D3(BJ)": {"bonds_to_the_centre": [{"ligand": "Me", "count": 1, "distances_Å": {"Ge–C": 1.935}, "bond_order": 0.91, "relaxed_force_constant_N_per_m": 271, "ligand's_intrinsic_charge_e": -0.24}, {"ligand": "Me", "count": 2, "distances_Å": {"Ge–C": 1.946}, "bond_order": 0.88, "relaxed_force_constant_N_per_m": 258, "ligand's_intrinsic_charge_e": -0.26}, {"ligand": "OiPr", "count": 1, "distances_Å": {"Ge–O": 1.789}, "bond_order": 0.76, "relaxed_force_constant_N_per_m": 356, "ligand's_intrinsic_charge_e": -0.45}], "angles_degrees": {"C–Ge–C": [111, 113], "C–Ge–O": [103, 108]}, "centre's_charge_e": {"intrinsic": 1.21, "Bader": 1.83}, "dipole_moment_D": 1.49, "highest_filled_level_eV": -7.13, "orbital_gap_eV": 6.83, "zero_point_energy_kJ_per_mol": 545.8, "entropy_at_298_K_J_per_mol_K": 474, "strongest_harmonic_infrared_bands_[cm⁻¹,km/mol]": [[672, 49], [836, 170], [1021, 107], [1160, 104], [3128, 102]], "atoms_Å": "Ge 0.000 0.000 0.000; C -0.203 -0.059 1.924; H 0.737 -0.336 2.402; H -0.511 0.919 2.293; H -0.964 -0.791 2.195; C 1.267 1.359 -0.579; H 0.993 2.327 -0.159; H 2.276 1.107 -0.249; H 1.273 1.439 -1.667; C 0.439 -1.735 -0.766; H 1.434 -2.050 -0.445; H 0.431 -1.688 -1.855; H -0.285 -2.483 -0.443; C -2.359 2.002 -2.261; C -1.865 0.599 -1.965; C -2.864 -0.459 -2.393; O -1.624 0.480 -0.577; H -1.616 2.741 -1.957; H -3.278 2.194 -1.703; H -2.565 2.132 -3.325; H -0.934 0.440 -2.533; H -3.797 -0.329 -1.841; H -3.079 -0.389 -3.462; H -2.480 -1.458 -2.182"}}, {"species": "GeMe2(OiPr)", "name": "isopropoxodimethylgermanium", "formula": "C5H13GeO", "spin": "doublet", "⟨S²⟩_in_ωB97M-V": 0.752, "starts_relaxed": {"by the learned potential": 32, "by DFT, until clearly higher": 3}, "in_PBE0-D3(BJ)": {"bonds_to_the_centre": [{"ligand": "Me", "count": 1, "distances_Å": {"Ge–C": 1.954}, "bond_order": 0.94, "relaxed_force_constant_N_per_m": 239, "ligand's_intrinsic_charge_e": -0.22}, {"ligand": "Me", "count": 1, "distances_Å": {"Ge–C": 1.968}, "bond_order": 0.91, "relaxed_force_constant_N_per_m": 224, "ligand's_intrinsic_charge_e": -0.24}, {"ligand": "OiPr", "count": 1, "distances_Å": {"Ge–O": 1.792}, "bond_order": 0.85, "relaxed_force_constant_N_per_m": 341, "ligand's_intrinsic_charge_e": -0.41}], "angles_degrees": {"C–Ge–C": [112], "C–Ge–O": [102, 108]}, "centre's_charge_e": {"intrinsic": 0.86, "Bader": 1.33}, "centre's_intrinsic_spin_population": 0.73, "dipole_moment_D": 1.21, "highest_filled_level_eV": -5.36, "orbital_gap_eV": 3.19, "zero_point_energy_kJ_per_mol": 447.6, "entropy_at_298_K_J_per_mol_K": 444, "strongest_harmonic_infrared_bands_[cm⁻¹,km/mol]": [[661, 52], [834, 44], [1011, 101], [1163, 121], [3132, 68]], "atoms_Å": "Ge 0.000 0.000 0.000; C 0.740 -1.736 -0.507; H 0.124 -2.521 -0.063; H 1.764 -1.830 -0.148; H 0.726 -1.842 -1.591; C -0.206 0.180 1.949; H -0.616 1.154 2.214; H -0.875 -0.604 2.309; H 0.769 0.068 2.424; C -2.371 2.238 -0.841; C -2.657 0.836 -0.336; C -3.967 0.298 -0.875; O -1.639 -0.065 -0.724; H -2.292 2.234 -1.931; H -1.428 2.614 -0.436; H -3.165 2.928 -0.551; H -2.722 0.866 0.762; H -3.933 0.260 -1.966; H -4.801 0.936 -0.574; H -4.147 -0.711 -0.503"}}, {"species": "Me", "name": "methyl radical", "formula": "CH3", "smiles": "[CH3]", "spin": "doublet", "⟨S²⟩_in_ωB97M-V": 0.753}], "run_times": ["search over shapes, conformers and spins, with the learned potential OrbMol-v2, 3 runs (4 to 24 atoms): 14 to 222 s each on 4 vCPUs (AMD EPYC).", "PBE0-D3(BJ) relaxations and vibrations, in the DFT code, 2 runs (20 to 24 atoms): 260 to 414 s each on 8 vCPUs (AMD EPYC).", "single points in four functionals, with PBE0's charges and bond orders, in the DFT code, 2 runs (20 to 24 atoms): 79 to 187 s each on 8 vCPUs (AMD EPYC).", "PBE0-D3(BJ) relaxations and vibrations, in the DFT code (4 atoms): 14 s on 4 vCPUs (Intel Xeon).", "single points in four functionals, with PBE0's charges and bond orders, in the DFT code (4 atoms): 15 s on 4 vCPUs (AMD EPYC).", "CCSD(T) in a triple-zeta basis, and MP2 in a quadruple-zeta one, in the DFT code, 2 runs (20 to 24 atoms): 462 to 1,113 s each on 32 vCPUs (AMD EPYC).", "CCSD(T) in a triple-zeta basis, and MP2 in a quadruple-zeta one, in the DFT code, in which at least one calculation stopped for want of memory (20 atoms): 129 s on 16 vCPUs (AMD EPYC).", "CCSD(T) in a triple-zeta basis, and MP2 in a quadruple-zeta one, in the DFT code (4 atoms): 4 s on 4 vCPUs (AMD EPYC).", "PBE0-D3(BJ) single points of the two unrelaxed fragments, in the DFT code (20 atoms): 11 s on 8 vCPUs (AMD EPYC)."]}